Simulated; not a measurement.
{"formula": "Ca3La2PuN6", "space_group": "C2/m", "property": "orbital make-up of the electronic states", "method": {"name": "r²SCAN, with Löwdin's projections of the states", "program": "our DFT code", "known_error": "In our tests on 61 crystals, our DFT code and VASP agreed within 0.05 eV on a centre and 1 point on a share nine times in ten, but another choice of orbitals often changes a share by 10 to 60% of itself, and typically moves a centre by 0.1 eV, or by 0.3 for an early metal's d and 0.7 for a metal's p."}, "notes": ["Our DFT code projects the states on free atoms' orbitals, made orthogonal by Löwdin's method, and our own script averages over energy, so counts and shares are approximate.", "A shell's centre is the mean energy of the middle 80% of its filled states, over all its element's atoms, and its marks are the means around their 10% and 90% points. Its count includes its share of the bonds, so a formally empty shell has one too.", "What a shell has below the lowest energy that is counted, as in the 2s bands of N, O and F, is left out, so its count can be short.", "Energies are from the valence-band top, and states are counted down to −12 eV. A shell may have gaps between its marks, so its centre is a mean and needn't be a level. Weight in a distant band can pull a mark far out, and the centre too.", "In reality the 5f states of Pu are much changed by spin–orbit coupling and by correlation, which are left out, so their figures are only a rough guide.", "The shares of the highest filled and the lowest empty state are means over any states that are degenerate with them. Those within 0.3 eV can differ, since a flatter band nearby can outweigh that state.", "The rest of the states lies in shells that aren't named, such as most elements' outer s, or in no orbital, as between the atoms. Most metals' empty p shells aren't projected on, so their neighbours' counts and shares take in part of that weight.", "The empty d shell of Ca is projected on for the shares, and not for the counts.", "The d shells of Ca, La and Pu are wide enough to take in part of the neighbours' states, so their weight in the filled states can be too high.", "The f shell of La is empty in the free atom, so its count is mixed in from other states, and its weight in the filled states depends much on the projection.", "The remaining notes are on the crystal's structure and ground state.", "A partly filled 5f shell has several states in r²SCAN, and a calculation can end in one that is up to 0.1 eV per atom above the lowest, with another gap and another ranking of the magnetic orders.", "r²SCAN puts the filled 5f levels of plutonium too high and the empty ones too low, so the real gap may be much wider than r²SCAN's.", "r²SCAN can choose the wrong magnetic order, or give one to a crystal that really has none."], "caution": "The crystal's structure or ground state is in some doubt; see the notes after the results.", "structure": {"cell": {"a": 6.247, "b": 10.842, "c": 6.082, "beta": 110.09}, "sites": [["Ca", "2a", 0, 0, 0], ["Ca", "4g", 0, 0.3361, 0], ["La", "4h", 0, 0.1707, 0.5], ["Pu", "2d", 0, 0.5, 0.5], ["N", "4i", 0.2951, 0, 0.7076], ["N", "8j", 0.2292, 0.3485, 0.7332]], "relaxed_in": "r²SCAN", "starting_structure": "a calculated one from the Alexandria database"}, "values": {"filled_shells": {"La 5d": {"electrons_per_atom": 1.5, "centre_eV": -2.31, "lower_mark_eV": -5.5, "upper_mark_eV": -1.1}, "La 4f": {"electrons_per_atom": 0.2, "centre_eV": -1.69, "lower_mark_eV": -4.8, "upper_mark_eV": -0.8}, "Pu 6d": {"electrons_per_atom": 1.9, "centre_eV": -2.82, "lower_mark_eV": -3.7, "upper_mark_eV": -1.7}, "Pu 5f": {"electrons_per_atom": 4.9, "centre_eV": -1.65, "lower_mark_eV": -2.7, "upper_mark_eV": -0.5}, "N 2p": {"electrons_per_atom": 4.1, "centre_eV": -1.98, "lower_mark_eV": -3.2, "upper_mark_eV": -0.9}}, "shares_within_0.3_eV_of_the_valence_band_top_percent": {"Pu 5f": 47, "N 2p": 36, "Ca 3d": 6, "La 5d": 6, "La 4f": 1, "the rest": 4}, "shares_within_0.3_eV_of_the_conduction_band_bottom_percent": {"Pu 5f": 70, "N 2p": 15, "La 5d": 7, "Ca 3d": 4, "La 4f": 1, "the rest": 3}, "shares_of_the_highest_filled_state_percent": {"N 2p": 43, "Pu 5f": 43, "La 5d": 5, "Ca 3d": 4, "La 4f": 2, "the rest": 3}, "shares_of_the_lowest_empty_state_percent": {"Pu 5f": 80, "N 2p": 10, "La 5d": 5, "Ca 3d": 3, "La 4f": 1, "the rest": 2}}, "ground_state": {"method": "r²SCAN", "program": "our DFT code", "energy_above_hull_meV_per_atom": 40, "magnetic_order": "antiferromagnetic"}, "notes_on_the_results": {"notes": ["The remaining notes are on the crystal's structure and ground state.", "The ground state's moments on plutonium are the spins alone, without the orbital moments that spin–orbit coupling brings. The real moments on plutonium, and their order, may be quite different, or they may vanish."]}, "run_times": {"this_property": ["Our DFT code, r²SCAN single point with density of states, 2 runs (24 atoms, 108 k-points, 605-point k-mesh for the density of states, spin-polarised): 2.9 to 4.6 min each on 16 vCPUs (Intel Xeon).", "Of these, the runs added for the analysis of the shells (methods run: r²SCAN) used 47 vCPU-minutes.", "Of these, the runs added for the analysis of the band edges (methods run: r²SCAN) used 73 vCPU-minutes.", "A calculation may also rest on runs that weren't added for it."]}}